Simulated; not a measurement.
{"formula": "Y3Ni3Ge", "space_group": "C2/m", "property": "orbital make-up of the electronic states", "method": {"name": "r²SCAN, with Löwdin's projections of the states", "program": "our DFT code", "known_error": "In our tests on 61 crystals, our DFT code and VASP agreed within 0.05 eV on a centre and 1 point on a share nine times in ten, but another choice of orbitals often changes a share by 10 to 60% of itself, and typically moves a centre by 0.1 eV, or by 0.3 for an early metal's d and 0.7 for a metal's p."}, "notes": ["Our DFT code projects the states on free atoms' orbitals, made orthogonal by Löwdin's method, and our own script averages over energy, so counts and shares are approximate.", "A shell's centre is the mean energy of the middle 80% of its filled states, over all its element's atoms, and its marks are the means around their 10% and 90% points. Its count includes its share of the bonds, so a formally empty shell has one too.", "Energies are from the Fermi level, and states are counted down to −12 eV, or −17 for Y 4d, Ge 4s and Ge 4p. A shell may have gaps between its marks, so its centre is a mean and needn't be a level. Weight in a distant band can pull a mark far out, and the centre too.", "Densities of states are of both spins, and are converged to about 5%, except beside narrow peaks and in dips. Those at the Fermi level are averaged over about 0.1 eV, so beside a steep edge they take in its tail.", "The rest of the states lies in shells that aren't named, such as most elements' outer s, or in no orbital, as between the atoms. Most metals' empty p shells aren't projected on, so their neighbours' counts and shares take in part of that weight.", "The d shell of Y is wide enough to take in part of the neighbours' states, so its weight in the filled states and at the Fermi level can be too high."], "structure": {"cell": {"a": 10.221, "b": 4.034, "c": 13.919, "beta": 110.15}, "sites": [["Y", "4i", 0.0306, 0, 0.3872], ["Y", "4i", 0.1065, 0, 0.9237], ["Y", "4i", 0.2471, 0, 0.228], ["Ni", "4i", 0.3618, 0, 0.4581], ["Ni", "4i", 0.3989, 0, 0.9243], ["Ni", "4i", 0.4572, 0, 0.7716], ["Ge", "4i", 0.2577, 0, 0.6068]], "relaxed_in": "r²SCAN", "starting_structure": "a calculated one from the Alexandria database"}, "values": {"filled_shells": {"Y 4d": {"electrons_per_atom": 2.1, "centre_eV": -2.06, "lower_mark_eV": -4.7, "upper_mark_eV": -0.3}, "Ni 3d": {"electrons_per_atom": 8.9, "centre_eV": -1.88, "lower_mark_eV": -2.8, "upper_mark_eV": -0.9}, "Ge 4s": {"electrons_per_atom": 1.4, "centre_eV": -9.06, "lower_mark_eV": -10.1, "upper_mark_eV": -5.0}, "Ge 4p": {"electrons_per_atom": 3.2, "centre_eV": -3.05, "lower_mark_eV": -4.9, "upper_mark_eV": -0.5}}, "states_at_the_fermi_level_per_eV_per_atom": 0.68, "mean_states_per_eV_per_atom_in_ranges_from_the_fermi_level": {"−1.5 to 0 eV": 1.18, "−0.3 to 0 eV": 0.69, "0 to 0.3 eV": 0.74, "0 to 1.5 eV": 0.83}, "shares_at_the_fermi_level_percent": {"Y 4d": 46, "Ni 3d": 27, "Ge 4p": 11, "Ge 4s": 1, "the rest": 16}, "states_at_the_fermi_level_per_eV_per_atom_of_its_element": {"Y 4d": 0.72, "Ni 3d": 0.43, "Ge 4s": 0.026, "Ge 4p": 0.51}}, "ground_state": {"method": "r²SCAN", "program": "our DFT code", "energy_above_hull_meV_per_atom": 73, "magnetic_order": "none"}, "notes_on_the_results": {"notes": ["Within 1.5 eV of the Fermi level the density of states, per eV and atom and averaged over about 0.1 eV, is highest (2.42) at −1.45 eV. It stays above half of that from −2.93 to −1.02 eV, which reaches beyond those 1.5 eV. Within 1.5 eV of the Fermi level it is lowest (0.66) at −0.05 eV."]}, "run_times": {"this_property": ["Our DFT code, r²SCAN single point with density of states (14 atoms, 10×10×10 k-mesh, 18×18×18 k-mesh for the density of states): 4.2 min on 16 vCPUs (AMD EPYC)."]}}